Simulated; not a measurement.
{"formula": "Y2Cr4Al3C3", "space_group": "C2/c", "property": "magnetic moments under pressure", "method": {"name": "r²SCAN, from cells of slightly less and more volume with the shape and atoms relaxed, at 0 K", "program": "dft", "known_error": "In our tests of r²SCAN on three strongly magnetic metals, the net moment's fall with pressure was within 12% of the measured one in two of them, but three times too small in YFe₂, and in 29 crystals whose d ln m/d ln V was 1 or more, another meta-GGA found no magnetic order in half, and typically differed by a factor of two in the rest."}, "notes": ["r²SCAN can give V, Cr or Mn moments that are too large, or that the real metal lacks, and may then make it far too soft. In one test, on ten metals in which a third or more of the atoms were of those elements and had at least 1 μB, three bulk moduli were 24 to 43% below the measured ones, and the rest within 18%.", "The remaining notes are on the crystal's structure and ground state.", "r²SCAN can give a metal moments that are too large, or that the real one lacks, and can choose the wrong order."], "values": {"log_moment_slope_with_log_volume": 1.73, "hydrostatic_bulk_modulus_GPa": 125}, "structure": {"cell": {"a": 9.305, "b": 5.379, "c": 13.598, "beta": 103.14}, "sites": [["Y", "8f", 0.0402, 0.079, 0.883], ["Cr", "8f", 0.1075, 0.4046, 0.0725], ["Cr", "8f", 0.232, 0.4226, 0.4276], ["Al", "4e", 0, 0.4228, 0.25], ["Al", "8f", 0.2483, 0.1652, 0.2503], ["C", "4c", 0.25, 0.25, 0], ["C", "8f", 0.09, 0.2705, 0.4999]], "relaxed_in": "r²SCAN", "starting_structure": "a calculated one from the Open Quantum Materials Database"}, "ground_state": {"method": "r²SCAN", "program": "dft", "energy_above_hull_meV_per_atom": 0, "magnetic_order": "antiferromagnetic"}, "notes_on_the_results": {"notes": ["With 2% less and more volume (steps of 0.02 in ln V), and the shape and atoms relaxed, in the same magnetic order, the pressure changes by +2.63 and −2.39 GPa, which is a bulk modulus of 125 GPa. Each 1% of volume changes a by 0.31%, b by 0.31% and c by 0.38%, and the angles too.", "The integral of the spin density's size, which is 0.71 μB per atom, changes by −3.47% when squeezed and by +3.46% when stretched, so d ln m/d ln V is 1.73."]}, "run_times": {"this_property": ["r²SCAN relaxation in a fixed cell, 7 runs (24 atoms, 300 k-points, spin-polarised): from 2.3 min (2 steps) to 6.0 min (4 steps) on 16 vCPUs, summing to 27 min."]}}